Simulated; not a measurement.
{"formula": "MnTeSe4", "space_group": "C2/m", "property": "electric field gradients and quadrupole couplings", "method": {"name": "r²SCAN+rVV10", "program": "dft", "known_error": "In our tests on 74 crystals, none a known magnet or with a U, 83 quadrupole couplings lay typically 10% from the measured ones, but small ones can be far off, and in four salts with nearly degenerate d orbitals Fe's Mössbauer splittings were mostly 1.6 to 3 times too large."}, "notes": ["The gradients are for atoms at rest. Vzz is the tensor's principal value of largest size. A coupling is the size of eQVzz/h, for the isotope's tabulated quadrupole moment Q (Stone, IAEA, INDC(NDS)-0833, 2021). A site's number counts its element's sites in the structure's order.", "Spin–orbit coupling is left out, which can move the gradients at and beside Te. In our tests it moved some heavy elements' by next to nothing, and Bi's in Bi₂Se₃ by over half.", "The gradients are those of the magnetic state, whose order, uneven filling of the orbitals or slight distortion can give a site a gradient or an asymmetry that the structure's symmetry forbids. Where it makes a site's atoms differ, the largest is given. An NQR line leaves out the hyperfine field of that order, which would split it.", "The remaining notes are on the crystal's structure and ground state.", "Without a U, r²SCAN+rVV10 can turn an insulating sulfide or selenide with moments into a metal, as r²SCAN did GaV₄S₈ in our tests, though most such metals had no gap in HSE06 either.", "r²SCAN+rVV10 can give a metal moments that are too large, or that the real one lacks, and can choose the wrong order."], "caution": "Some of these results are doubtful; see the notes after them.", "structure": {"cell": {"a": 12.159, "b": 3.732, "c": 6.569, "beta": 100.35}, "sites": [["Mn", "2a", 0, 0, 0], ["Te", "2d", 0, 0.5, 0.5], ["Se", "4i", 0.1311, 0, 0.342], ["Se", "4i", 0.3789, 0, 0.1]], "relaxed_in": "r²SCAN+rVV10", "starting_structure": "a calculated one from the Open Quantum Materials Database"}, "values": {"sites": {"Mn": {"Vzz_1e21_V_per_m2": 0.73, "asymmetry": 0.41, "Vzz_axis": "at 70° to its shortest bond (to Se)", "isotope": "55Mn", "quadrupole_coupling_size_MHz": 5.84, "highest_NQR_line_MHz": 1.7}, "Te": {"Vzz_1e21_V_per_m2": 6.4, "asymmetry": 0.16}, "Se1": {"Vzz_1e21_V_per_m2": 10.5, "asymmetry": 0.85}, "Se2": {"Vzz_1e21_V_per_m2": 10.1, "asymmetry": 0.32}}}, "ground_state": {"method": "r²SCAN+rVV10", "program": "dft", "energy_above_hull_meV_per_atom": 52, "magnetic_order": "ferromagnetic", "kind_of_order_is_decided_in_this_method": false}, "notes_on_the_results": {"notes": ["By Löwdin's projections, Mn's d orbitals hold 5.42 electrons, and dxy + dx²−y² − (dxz + dyz)/2 − dz² is 0.00, with z along the axis of Vzz. These counts move charge from anions to cations, so they compare only between sites with like neighbours, and to about 0.03 electron. A positive imbalance makes Vzz more positive, but uneven p orbitals, which aren't counted, often outweigh it.", "At Te, Se1 and Se2, a coarser mesh of k-points may change the gradient by up to a quarter, or by 0.04 × 10²¹ V/m² where it is small.", "Where the asymmetry is near 1, Vzz's sign and axis say little.", "The remaining notes are on the crystal's structure and ground state.", "The crystal's relaxation began in space group P-1 with 6 atoms in the primitive cell, and ended within 0.03 Å of the higher symmetry of space group C2/m.", "The magnetic order is undecided, since the lowest states are too close to rank with confidence."]}, "run_times": {"this_property": ["r²SCAN+rVV10 single point with electric field gradients, 2 runs (6 atoms, spin-polarised): 1.8 min (1,360 k-points) and 3.3 min (2,860 k-points) on 16 vCPUs (AMD EPYC).", "r²SCAN+rVV10 single point (6 atoms, 672 k-points, spin-polarised): 83 s on 16 vCPUs (AMD EPYC).", "Together these used 1.7 vCPU-hours."]}}